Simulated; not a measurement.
{"formula": "Rb2CuMgF6", "space_group": "Pmmm", "property": "magnetic ground state among collinear orders", "method": {"name": "r²SCAN+U (U = 3 eV on Cu)", "program": "dft", "known_error": "It can choose the wrong order, or give one to a crystal that really has none, and on three antiferromagnets of divalent Cu in our tests, r²SCAN with a U made the strongest coupling 1.3 to 1.9 times the measured one. Its competing phases and elements may have used any of our builds. Put on one zero, their energies agreed within 0.13 meV per atom in nine of ten, but about one magnetic run in fifty ended in another state."}, "notes": ["The moments are spins alone, and a site's is that within a sphere whose radius is about 0.4 of its atom's shortest bond.", "In our tests on five chlorides and bromides, the gap in r²SCAN with a U was up to 1.5 eV too narrow. We have tested no fluoride, whose gap may be several eV too narrow.", "With a U, an order of the d orbitals can distort a crystal far more than it really does."], "caution": "Some of these results are doubtful; see the notes after them.", "structure": {"cell": {"a": 3.963, "b": 4.062, "c": 8.398}, "sites": [["Rb", "2q", 0, 0, 0.253], ["Cu", "1f", 0.5, 0.5, 0], ["Mg", "1h", 0.5, 0.5, 0.5], ["F", "1b", 0.5, 0, 0], ["F", "1d", 0.5, 0, 0.5], ["F", "1e", 0, 0.5, 0], ["F", "1g", 0, 0.5, 0.5], ["F", "2t", 0.5, 0.5, 0.2582]], "relaxed_in": "r²SCAN+U (U = 3 eV on Cu)", "starting_structure": "a calculated one, made by putting other elements into a structure from the Materials Project or the Crystallography Open Database and relaxing it with the learned potential PET-OMat"}, "values": {"magnetic_order": "antiferromagnetic", "kind_of_order_is_decided_in_this_method": true, "net_moment_μB_per_formula_unit": 0.0, "site_moments_μB": {"Cu": [0.82, -0.82]}, "list_of_orders": [{"order": "the ground state's order (spins opposed in all of the Cu–Cu pairs at 3.97 Å, all at 4.07 Å and all at 8.38 Å)", "energy_meV_per_magnetic_atom": -44}, {"order": "spins opposed in all of the Cu–Cu pairs at 3.97 Å, all at 4.07 Å and none at 8.38 Å", "energy_meV_per_magnetic_atom": -44}, {"order": "spins opposed in all of the Cu–Cu pairs at 3.97 Å, none at 4.07 Å and none at 8.38 Å", "energy_meV_per_magnetic_atom": -39}, {"order": "spins opposed in all of the Cu–Cu pairs at 3.97 Å, none at 4.07 Å and all at 8.38 Å", "energy_meV_per_magnetic_atom": -39}, {"order": "parallel spins", "energy_meV_per_magnetic_atom": 0}]}, "ground_state": {"method": "r²SCAN+U", "program": "dft", "energy_above_hull_meV_per_atom": 25}, "notes_on_the_results": {"notes": ["By their coarse meshes of k-points, the list's energies can be several meV off.", "The crystal's structure is within 0.1 Å of space group P4/mmm.", "The crystal's relaxation began in space group P4/mmm with 10 atoms in the primitive cell, and didn't keep that symmetry.", "Spins are opposed in all of the Cu–Cu pairs at 3.96 Å and in all at 4.06 Å. The spins form alternating (111) layers, 2.7 Å apart. The pairs that F bridges at over 140° are Cu–F–Cu at 3.96 Å (180°) and 4.06 Å (180°), all opposed.", "This is the lowest state found from nine collinear starts. The list's distances and energies, per Cu, are from rougher runs with fewer k-points, on the structure relaxed from parallel spins. With the two compared states relaxed and with the full k-points, this state lies 44 meV per Cu below parallel spins. The list leaves out further states, from −7.1 up.", "The electrons with a U may settle in several states, and this is the lowest that a search found in this cell. The orbitals with a U have less symmetry than the starting structure, and the atoms were free to follow."]}}